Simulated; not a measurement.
{"formula": "CuIn2GeO6", "space_group": "P1", "property": "Bader charges", "method": {"name": "r²SCAN+U (U = 3 eV on Cu), with Bader's analysis of the density", "program": "our DFT code", "known_error": "In our tests on over 100 crystals, our DFT code's and VASP's mean charges of an element differed by 0.01 e in the median, and by about 0.3 e at most, in perchlorates, where our DFT code's match a calculation with all the electrons."}, "notes": ["A Bader charge is not an oxidation state: in a salt it's usually smaller, and in an alloy it also counts how the atoms share the space.", "Our own script averages the atoms' charges, and gives any maximum of the density on a bond between two like atoms of a non-metal or metalloid to those atoms.", "The remaining notes are on the crystal's structure and ground state.", "In our tests on ten oxides and oxychlorides of divalent Cu, the gap in r²SCAN with a U missed measured ones by 0.4 eV on average, and was from 1.0 too narrow to 0.4 too wide.", "r²SCAN+U can choose the wrong magnetic order, or give one to a crystal that really has none."], "structure": {"cell": {"a": 5.149, "b": 5.296, "c": 5.415, "alpha": 62.66, "beta": 89.82, "gamma": 61.66}, "sites": [["Cu", "1a", 0, 0, 0], ["In", "1a", 0.2155, 0.5556, 0.6475], ["In", "1a", 0.7306, 0.5435, 0.1621], ["Ge", "1a", 0.5088, 0.9765, 0.5246], ["O", "1a", 0.1525, 0.0699, 0.3098], ["O", "1a", 0.2992, 0.0693, 0.8022], ["O", "1a", 0.4226, 0.4089, 0.3389], ["O", "1a", 0.6125, 0.527, 0.7816], ["O", "1a", 0.7796, 0.8286, 0.3127], ["O", "1a", 0.8833, 0.8161, 0.8081]], "relaxed_in": "r²SCAN+U (U = 3 eV on Cu)", "starting_structure": "a calculated one from the Alexandria database"}, "values": {"mean_charges_e": {"Cu": 1.24, "In": 1.98, "Ge": 2.5, "O": -1.28}, "mean_basin_volumes_Å3": {"Cu": 9.3, "In": 11.9, "Ge": 6.3, "O": 12.0}}, "ground_state": {"method": "r²SCAN+U", "program": "our DFT code", "energy_above_hull_meV_per_atom": 66, "magnetic_order": "antiferromagnetic"}, "run_times": {"this_property": ["Our DFT code, r²SCAN+U single point with Bader charges (20 atoms, 196 k-points, spin-polarised): 1.7 min on 16 vCPUs (AMD EPYC)."]}}